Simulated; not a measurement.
{"material": "amorphous Mg₀.₉Nb₀.₁O₁.₁₅ on Si₃Ge", "family": "amorphous insulators on silicon, germanium and other cubic channels", "design": {"channel": "Si3Ge", "host": "Mg", "guest": "Nb", "share": 0.1, "nitrogen": 0}, "what": "one cell of amorphous Mg₀.₉Nb₀.₁O₁.₁₅", "formula": "Mg52Nb6O67", "method": "Quenched from the melt with the learned potential PET-MAD, which also gave the vibrations, and relaxed with its cell in r²SCAN (our DFT code). The gap with vibrations is from one snapshot, so its difference from the gap at rest is noisy. A gap is at Γ. It passes over one filled level for every 20 anions, and up to as many empty ones that are spread over fewer than ten atoms. The optical permittivity is from r²SCAN in VASP.", "check_against_measurements": {"summary": "This method failed its check, against internal photoemission from one group on 12 channels and photoemission from seven groups on silicon. Between channels, a change in the insulator's conduction edge over the channel's valence edge was 0.68 eV off (root mean square), where 0.5 was allowed and predicting no change gives 0.70. A change of insulator was 0.69 eV off for electrons, against 0.64, and 0.87 for holes, against 0.92. Without silica, both were about twice as far off as predicting no change. Against internal photoemission, the conduction edges of insulators other than silica lay 0.5 eV too low on silicon, on average, and 0.5 eV too high on germanium. Barriers for holes were 0.7 eV too high on average, and Al₂O₃'s and HfO₂'s on silicon 0.9 to 2.3 eV too high. Nine of the alloy channels weren't compared, SiGe among them. The channel's gap, which the barrier for electrons subtracts, is unchecked, as are the density, the permittivity and the bonds.", "properties": {}}, "caveats": ["By our own rule, a cell is partly crystallised if its cations' strongest Bragg peak is over half a perfect crystal's. Glassy ones have 0.15 to 0.4 of it, and some lie between.", "The hybrid's gaps of these glasses can miss those of real films by about 2 eV either way. Silica's is 9.9 eV against a measured 8.9 (Afanas'ev and Stesmans, 2000)."], "quench_ps": 14.7, "partly_crystallised": false, "density_g_cm3": 3.197, "optical_permittivity_zz": 3.088, "gap_ev": {"r2scan": 3.612, "hse06": 4.615, "dielectric_dependent_pbe0": 6.04, "dielectric_dependent_pbe0_with_vibrations": 5.732}, "cations": {"Mg": {"anions_around": 4.615, "median_bond_angstrom": 2.023}, "Nb": {"anions_around": 5.333, "median_bond_angstrom": 1.961}}, "largest_force_left_ev_angstrom": 0.038, "structure_from_learned_potential": {"lattice_angstrom": [[11.458, 0.0, 0.0], [0.0, 11.458, 0.0], [0.0, 0.0, 11.458]], "sites_fractional": [["O", 0.7699, 0.2115, 0.6201], ["O", 0.647, 0.2554, 0.1997], ["O", 0.5457, 0.8306, 0.5054], ["Nb", 0.5742, 0.2202, 0.5122], ["Mg", 0.8333, 0.097, 0.4922], ["Mg", 0.8758, 0.5786, 0.3927], ["Mg", 0.1831, 0.5709, 0.2155], ["Mg", 0.0075, 0.7421, 0.1601], ["O", 0.2527, 0.4454, 0.3147], ["O", 0.5308, 0.2733, 0.6641], ["Mg", 0.2077, 0.7914, 0.7042], ["Mg", 0.4444, 0.5952, 0.2228], ["Mg", 0.1032, 0.1511, 0.8667], ["O", 0.9033, 0.6004, 0.8609], ["O", 0.2928, 0.8965, 0.0942], ["O", 0.9882, 0.0944, 0.5658], ["O", 0.3234, 0.5826, 0.0824], ["Mg", 0.099, 0.3602, 0.3149], ["Mg", 0.6387, 0.6109, 0.721], ["Mg", 0.7542, 0.5071, 0.9042], ["O", 0.988, 0.8199, 0.9824], ["Mg", 0.5946, 0.3358, 0.8225], ["Mg", 0.5458, 0.0881, 0.9194], ["Mg", 0.8983, 0.9599, 0.9107], ["O", 0.4276, 0.4147, 0.8275], ["Mg", 0.8371, 0.7269, 0.97], ["Mg", 0.5313, 0.1321, 0.2117], ["Mg", 0.8325, 0.2249, 0.9508], ["O", 0.4645, 0.4043, 0.1694], ["O", 0.0282, 0.9136, 0.2121], ["O", 0.6255, 0.3743, 0.4642], ["O", 0.6964, 0.453, 0.7543], ["O", 0.6944, 0.1549, 0.4045], ["Mg", 0.9832, 0.4161, 0.846], ["O", 0.723, 0.6562, 0.3991], ["Mg", 0.3147, 0.0661, 0.0528], ["O", 0.802, 0.4138, 0.2113], ["O", 0.3338, 0.9194, 0.6639], ["Mg", 0.4588, 0.4257, 0.6548], ["Mg", 0.1825, 0.4771, 0.0028], ["O", 0.8655, 0.4038, 0.9888], ["O", 0.1504, 0.7165, 0.2844], ["O", 0.9669, 0.2453, 0.8416], ["Mg", 0.7336, 0.9915, 0.0852], ["Mg", 0.4475, 0.8111, 0.3616], ["Mg", 0.1428, 0.9061, 0.9579], ["Mg", 0.2241, 0.2572, 0.5794], ["O", 0.1428, 0.0965, 0.0286], ["Mg", 0.7644, 0.3851, 0.6102], ["O", 0.2188, 0.2058, 0.7458], ["O", 0.6817, 0.6655, 0.8917], ["O", 0.4497, 0.2205, 0.4042], ["O", 0.0016, 0.5069, 0.2851], ["O", 0.0714, 0.6017, 0.0724], ["Nb", 0.884, 0.908, 0.3184], ["O", 0.1104, 0.859, 0.5602], ["O", 0.4239, 0.6266, 0.3974], ["Nb", 0.9359, 0.4845, 0.1298], ["Mg", 0.2974, 0.5309, 0.4676], ["O", 0.3005, 0.4139, 0.5956], ["Mg", 0.0846, 0.7356, 0.4475], ["Mg", 0.0101, 0.0842, 0.1597], ["Mg", 0.2017, 0.8706, 0.2417], ["O", 0.8735, 0.081, 0.0417], ["O", 0.8479, 0.6406, 0.1238], ["Nb", 0.6033, 0.8153, 0.8755], ["O", 0.7817, 0.9257, 0.4598], ["Mg", 0.0708, 0.6744, 0.9018], ["O", 0.6746, 0.1933, 0.8755], ["O", 0.1005, 0.1998, 0.2558], ["O", 0.9301, 0.4527, 0.687], ["O", 0.3517, 0.1646, 0.1933], ["O", 0.5049, 0.9884, 0.3012], ["O", 0.7466, 0.875, 0.955], ["Mg", 0.4427, 0.6979, 0.5803], ["O", 0.6127, 0.4312, 0.9877], ["O", 0.5386, 0.7581, 0.7322], ["O", 0.5794, 0.0601, 0.579], ["Mg", 0.0751, 0.1453, 0.4236], ["Mg", 0.3505, 0.0737, 0.3519], ["Nb", 0.6324, 0.4073, 0.1483], ["O", 0.0706, 0.3835, 0.1073], ["Mg", 0.6888, 0.7028, 0.2344], ["O", 0.8476, 0.417, 0.4596], ["O", 0.1318, 0.5086, 0.8443], ["O", 0.9341, 0.7584, 0.3592], ["O", 0.7639, 0.8774, 0.2128], ["Mg", 0.7572, 0.316, 0.3538], ["Mg", 0.0095, 0.9535, 0.6652], ["Mg", 0.9962, 0.4278, 0.5336], ["O", 0.3796, 0.1089, 0.8984], ["Mg", 0.417, 0.4437, 0.0031], ["Mg", 0.2469, 0.5196, 0.7214], ["Mg", 0.1852, 0.2453, 0.1138], ["Mg", 0.7128, 0.775, 0.5148], ["O", 0.3016, 0.905, 0.3694], ["O", 0.5891, 0.9696, 0.8012], ["O", 0.4847, 0.8093, 0.9796], ["Mg", 0.2818, 0.0443, 0.7652], ["Mg", 0.9195, 0.1738, 0.697], ["O", 0.2185, 0.7643, 0.8831], ["O", 0.2782, 0.6527, 0.6156], ["Mg", 0.5901, 0.5478, 0.4298], ["O", 0.2791, 0.337, 0.0017], ["O", 0.2387, 0.1144, 0.4792], ["Nb", 0.9264, 0.6275, 0.6876], ["Mg", 0.6178, 0.983, 0.4271], ["O", 0.6141, 0.5426, 0.241], ["Mg", 0.243, 0.9512, 0.5206], ["Mg", 0.3282, 0.7422, 0.0071], ["O", 0.5198, 0.753, 0.2151], ["O", 0.8624, 0.0158, 0.7546], ["Mg", 0.5035, 0.923, 0.6527], ["Mg", 0.3305, 0.2724, 0.8528], ["O", 0.569, 0.0325, 0.0759], ["O", 0.0302, 0.7394, 0.7345], ["Mg", 0.7003, 0.0886, 0.7287], ["Mg", 0.4835, 0.8974, 0.1407], ["Mg", 0.3671, 0.3191, 0.2811], ["O", 0.5393, 0.5606, 0.5955], ["O", 0.9209, 0.0699, 0.3365], ["O", 0.1156, 0.9882, 0.8069], ["O", 0.7822, 0.6935, 0.6504], ["O", 0.0946, 0.3124, 0.4783], ["O", 0.0005, 0.6039, 0.5313]]}, "structure_after_r2scan": {"lattice_angstrom": [[11.547, -0.046, -0.062], [-0.046, 11.442, -0.046], [-0.062, -0.046, 11.374]], "sites_fractional": [["O", 0.7691, 0.2119, 0.6212], ["O", 0.6428, 0.2588, 0.2066], ["O", 0.5472, 0.8295, 0.5062], ["Nb", 0.5742, 0.2197, 0.5141], ["Mg", 0.8326, 0.0979, 0.4913], ["Mg", 0.8734, 0.5776, 0.3909], ["Mg", 0.1844, 0.5706, 0.213], ["Mg", 0.0074, 0.7413, 0.1636], ["O", 0.2533, 0.4443, 0.3124], ["O", 0.5293, 0.2715, 0.6658], ["Mg", 0.205, 0.7942, 0.7032], ["Mg", 0.4453, 0.5949, 0.2226], ["Mg", 0.106, 0.1503, 0.8629], ["O", 0.903, 0.6015, 0.8608], ["O", 0.2927, 0.8966, 0.0946], ["O", 0.9872, 0.0973, 0.5658], ["O", 0.3218, 0.5835, 0.0817], ["Mg", 0.0996, 0.3601, 0.3124], ["Mg", 0.6385, 0.6097, 0.722], ["Mg", 0.7554, 0.508, 0.9053], ["O", 0.9881, 0.8221, 0.9815], ["Mg", 0.5976, 0.3358, 0.8249], ["Mg", 0.5473, 0.0889, 0.9208], ["Mg", 0.8959, 0.96, 0.9125], ["O", 0.4342, 0.4105, 0.8327], ["Mg", 0.8376, 0.7281, 0.9708], ["Mg", 0.5321, 0.132, 0.216], ["Mg", 0.8358, 0.2255, 0.9519], ["O", 0.4639, 0.4065, 0.1683], ["O", 0.0291, 0.9142, 0.2157], ["O", 0.6276, 0.3732, 0.4678], ["O", 0.6973, 0.4525, 0.7538], ["O", 0.6923, 0.1518, 0.405], ["Mg", 0.9822, 0.4156, 0.8441], ["O", 0.7228, 0.6558, 0.4023], ["Mg", 0.3143, 0.0659, 0.0528], ["O", 0.8015, 0.4144, 0.2082], ["O", 0.3349, 0.9185, 0.6621], ["Mg", 0.4573, 0.4245, 0.659], ["Mg", 0.1804, 0.4771, 0.0001], ["O", 0.8695, 0.4043, 0.986], ["O", 0.1512, 0.7156, 0.2838], ["O", 0.9698, 0.2439, 0.8427], ["Mg", 0.734, 0.9932, 0.0866], ["Mg", 0.4472, 0.8117, 0.3623], ["Mg", 0.1426, 0.9067, 0.9552], ["Mg", 0.2246, 0.2583, 0.5781], ["O", 0.1432, 0.0938, 0.026], ["Mg", 0.7654, 0.3859, 0.6089], ["O", 0.2215, 0.2057, 0.7442], ["O", 0.6814, 0.6655, 0.8938], ["O", 0.4495, 0.2217, 0.4051], ["O", 0.0013, 0.5065, 0.2862], ["O", 0.0703, 0.6021, 0.0705], ["Nb", 0.8847, 0.9079, 0.3194], ["O", 0.1072, 0.8614, 0.5564], ["O", 0.4241, 0.6257, 0.3972], ["Nb", 0.9368, 0.4851, 0.1295], ["Mg", 0.2985, 0.53, 0.4653], ["O", 0.3007, 0.4154, 0.5961], ["Mg", 0.0827, 0.7337, 0.4458], ["Mg", 0.0102, 0.0821, 0.1596], ["Mg", 0.202, 0.8704, 0.2419], ["O", 0.8737, 0.0817, 0.0433], ["O", 0.8502, 0.6399, 0.1234], ["Nb", 0.6023, 0.8145, 0.8776], ["O", 0.7843, 0.9243, 0.4618], ["Mg", 0.0692, 0.6758, 0.9015], ["O", 0.6773, 0.1932, 0.8773], ["O", 0.1011, 0.1984, 0.2543], ["O", 0.9287, 0.4514, 0.6848], ["O", 0.353, 0.1639, 0.1932], ["O", 0.5043, 0.988, 0.3036], ["O", 0.7467, 0.8755, 0.9561], ["Mg", 0.4417, 0.697, 0.5805], ["O", 0.6189, 0.4309, 0.9886], ["O", 0.5383, 0.7568, 0.7328], ["O", 0.5812, 0.0592, 0.5806], ["Mg", 0.0743, 0.1462, 0.4232], ["Mg", 0.3508, 0.0741, 0.353], ["Nb", 0.6324, 0.4094, 0.1504], ["O", 0.0728, 0.3855, 0.1095], ["Mg", 0.6873, 0.7048, 0.2375], ["O", 0.8467, 0.4148, 0.4561], ["O", 0.1295, 0.5096, 0.8407], ["O", 0.934, 0.7558, 0.3537], ["O", 0.7641, 0.8775, 0.2133], ["Mg", 0.7548, 0.3127, 0.3515], ["Mg", 0.0092, 0.9554, 0.6634], ["Mg", 0.9942, 0.4274, 0.5304], ["O", 0.3817, 0.1085, 0.8992], ["Mg", 0.4135, 0.4442, 0.0046], ["Mg", 0.2379, 0.5241, 0.7139], ["Mg", 0.1825, 0.2455, 0.1113], ["Mg", 0.7127, 0.7754, 0.5179], ["O", 0.303, 0.9046, 0.3704], ["O", 0.5904, 0.9689, 0.8033], ["O", 0.4841, 0.8085, 0.9812], ["Mg", 0.2847, 0.0449, 0.7629], ["Mg", 0.9177, 0.1746, 0.6974], ["O", 0.2173, 0.7638, 0.8822], ["O", 0.2748, 0.6555, 0.6111], ["Mg", 0.5899, 0.5469, 0.4319], ["O", 0.2757, 0.3369, 0.9997], ["O", 0.2376, 0.1143, 0.4785], ["Nb", 0.9249, 0.6271, 0.6877], ["Mg", 0.6196, 0.9818, 0.428], ["O", 0.614, 0.5443, 0.2431], ["Mg", 0.2415, 0.9511, 0.5196], ["Mg", 0.3274, 0.743, 0.0068], ["O", 0.5201, 0.7534, 0.2162], ["O", 0.8629, 0.016, 0.7551], ["Mg", 0.5038, 0.9226, 0.6532], ["Mg", 0.3328, 0.2715, 0.8532], ["O", 0.5708, 0.0336, 0.0782], ["O", 0.0299, 0.7397, 0.7324], ["Mg", 0.7011, 0.0877, 0.7302], ["Mg", 0.4845, 0.8981, 0.1417], ["Mg", 0.3686, 0.3192, 0.2786], ["O", 0.5358, 0.5591, 0.5972], ["O", 0.9193, 0.0709, 0.336], ["O", 0.1213, 0.9866, 0.8015], ["O", 0.7811, 0.6922, 0.6524], ["O", 0.0956, 0.3144, 0.4774], ["O", 0.997, 0.6039, 0.5303]]}, "run_times": ["r²SCAN and HSE06 on the channel's crystal in our DFT code (8 atoms): 120 s on 16 vCPUs (Intel Xeon).", "melt, quench and vibrations of the glass with PET-MAD, 6 runs (125 atoms): 2,268 to 2,381 s each on 4 vCPUs (AMD EPYC).", "r²SCAN relaxation of the glass in our DFT code, 6 runs (125 atoms): 158 to 848 s each on 16 vCPUs (Intel Xeon).", "levels of the glass in our DFT code, once with HSE06 and twice with dielectric-dependent PBE0, 6 runs (125 atoms): 310 to 612 s each on 16 vCPUs (AMD EPYC, Intel Xeon).", "melt and quench of the insulator on the channel with PET-MAD, 10 runs (243 atoms): 955 to 2,153 s each on 16 vCPUs (AMD EPYC, Intel Xeon).", "r²SCAN relaxation of the stack in our DFT code, 10 runs (243 atoms): 120 to 474 s each on 16 vCPUs (AMD EPYC, Intel Xeon)."]}